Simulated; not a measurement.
{"formula": "C3H4BN2Cl3", "space_group": "P-1", "property": "relaxed structure and formation energy", "method": {"name": "r²SCAN+rVV10", "program": "dft", "known_error": "On molecular and organic crystals with hydrogen in our tests, none with a Hubbard U, it put 14 formation energies 0.1 eV per atom below their measured enthalpies, and made volumes 5% too small, on average. Its competing phases and elements may have used any of our builds. Put on one zero, their energies agreed within 0.13 meV per atom in nine of ten, but about one magnetic run in fifty ended in another state."}, "notes": ["The hull is built from a list of measured and predicted phases of these elements, in the same method. Most of those were relaxed by a learned potential and then loosely by DFT, which in a few left the potential's cell as it was.", "The formation energy leaves out zero-point energy, which matters with so much hydrogen, and in our tests those of compounds rich in N–H bonds lay 0.06 to 0.19 eV per atom below their measured enthalpies.", "The cohesive energy is relative to free atoms, and not to free molecules.", "An organic compound can lie far above the hull and still keep, since its bonds change only over high barriers.", "A label such as C1 counts that element's sites, in the structure's order.", "The formation energy is relative to graphite, H₂ molecules, α-rhombohedral B, N₂ molecules and Cl₂ molecules.", "Our list of phases has no other structure of this formula, so none was compared.", "In a crystal of molecules, the gap in r²SCAN+rVV10 was typically 35 to 45% narrower than by G₀W₀ in our tests."], "structure": {"cell": {"a": 5.986, "b": 7.166, "c": 8.467, "alpha": 84.48, "beta": 80.77, "gamma": 71.25}, "sites": [["C", "2i", 0.0252, 0.1388, 0.3188], ["C", "2i", 0.0538, 0.6624, 0.6693], ["C", "2i", 0.3006, 0.74, 0.7969], ["H", "2i", 0.0198, 0.4324, 0.382], ["H", "2i", 0.1263, 0.0414, 0.7898], ["H", "2i", 0.1768, 0.0269, 0.3588], ["H", "2i", 0.4476, 0.7313, 0.8589], ["B", "2i", 0.402, 0.3688, 0.7608], ["N", "2i", 0.1318, 0.9051, 0.7619], ["N", "2i", 0.2573, 0.5884, 0.7419], ["Cl", "2i", 0.2551, 0.251, 0.9363], ["Cl", "2i", 0.2942, 0.6513, 0.2042], ["Cl", "2i", 0.4097, 0.2437, 0.5769]], "relaxed_in": "r²SCAN+rVV10", "before_relaxation": {"source": "a measured one from the Crystallography Open Database", "space_group": "P-1", "cell": {"a": 6.039, "b": 7.221, "c": 8.561, "alpha": 84.48, "beta": 81.33, "gamma": 71.08}, "sites": [["C", "2i", 0.0222, 0.1432, 0.317], ["C", "2i", 0.0547, 0.6609, 0.6717], ["C", "2i", 0.3046, 0.7356, 0.7955], ["H", "2i", 0.0189, 0.4129, 0.3765], ["H", "2i", 0.1287, 0.018, 0.7851], ["H", "2i", 0.1585, 0.0529, 0.3554], ["H", "2i", 0.435, 0.7266, 0.8488], ["B", "2i", 0.4029, 0.3661, 0.7611], ["N", "2i", 0.1369, 0.8998, 0.7613], ["N", "2i", 0.2599, 0.5853, 0.7427], ["Cl", "2i", 0.2587, 0.2501, 0.9333], ["Cl", "2i", 0.2957, 0.6548, 0.2031], ["Cl", "2i", 0.4099, 0.2432, 0.58]]}}, "values": {"formation_energy_eV_per_atom": -0.511, "energy_above_hull_meV_per_atom": 143, "cohesive_energy_eV_per_atom": 4.53, "band_gap_eV": 4.76, "gap_is_direct": false, "least_direct_gap_eV": 4.88, "density_g_per_cm3": 1.81, "volume_Å3_per_atom": 13.04, "magnetic_order": "none", "dimensions_of_bonding": 0, "is_polar": false, "nearest_neighbours_Å": {"H–N": 1.02, "C–H": 1.07, "C–N": 1.33, "B–N": 1.54, "B–Cl": 1.85}, "neighbours": {"C1 and C2": "1 H at 1.07 to 1.08 Å, 1 C at 1.36 Å and 1 N at 1.37 to 1.38 Å (C–C–N 106 to 108°)", "C3": "1 H at 1.08 Å and 2 N at 1.33 Å (N–C–N 109°)", "H1, H3 and H4": "1 C at 1.07 to 1.08 Å", "H2": "1 N at 1.02 Å, facing 1 Cl at 2.41 Å (N–H···Cl 151°)", "B": "1 N at 1.54 Å and 3 Cl (1 at 1.85, 1 at 1.86 and 1 at 1.87 Å)", "N1": "1 H at 1.02 Å and 2 C at 1.33 and 1.37 Å (C–N–C 110°)", "N2": "2 C at 1.33 and 1.38 Å (108° apart) and 1 B at 1.54 Å", "Cl1, Cl2 and Cl3": "1 B at 1.85 to 1.87 Å"}, "lowest_mixture_of_other_formulas": [{"formula": "BNH3Cl3", "space_group": "Pbca", "share_of_atoms": 0.547, "formation_energy_eV_per_atom": -0.949, "structure_is_by_analogy": true}, {"formula": "C", "share_of_atoms": 0.231}, {"formula": "NH4Cl", "space_group": "P-43m", "share_of_atoms": 0.154, "formation_energy_eV_per_atom": -0.706, "structure_is_from": "the Materials Project"}, {"formula": "N2", "space_group": "P4_2/mnm", "share_of_atoms": 0.051, "formation_energy_eV_per_atom": -0.047, "structure_is_from": "the Materials Project"}, {"formula": "BN", "space_group": "P6_3/mmc", "share_of_atoms": 0.017, "formation_energy_eV_per_atom": -1.409, "structure_is_from": "the Materials Project"}], "energy_above_that_mixture_meV_per_atom": 143}, "measured": ["Measured at 173 K: a = 6.039 Å, b = 7.221 Å, c = 8.561 Å, α = 84.48°, β = 81.33° and γ = 71.08° (Baber et al., Acta Crystallographica E, 2005; COD 2205196). The relaxed volume is 2.8% smaller. In the measured cell, the relaxed fractional coordinates put every atom but H within 0.05 Å of its measured place, and every H within 0.19 Å. A measured place of H is often rough, above all where it was found with X-rays, which hardly see H and put it too near the atom that it is bonded to.", "Measured: volume 13.41 Å³/atom (173 K, diffraction)."], "notes_on_the_results": {"notes": ["DFT reaches this structure both by itself and after a learned potential has taken the relaxation's first steps. No distortion of lower symmetry was looked for, except any that an order of spins or orbitals brings, so the crystal may be unstable against one.", "The strongest bonds, judged by their lengths, form separate C₃H₄BN₂Cl₃ groups, and the shortest contact between those is H–H at 2.25 Å. Between atoms other than H it is N–Cl at 3.33 Å.", "No moments survive from a start with parallel spins.", "The band gap is indirect, from the zone-boundary point k = (0, 0, 0.5) to the zone-boundary point k = (0.5, 0, 0). The least direct gap lies at the zone-boundary point k = (0.5, 0, 0). Here k is in the reciprocal axes of the conventional cell."]}, "run_times": {"relaxation_and_ground_state": ["The learned potential PET-MAD, first guess at the structure, which DFT may not use (26 atoms): 16 s on 4 vCPUs (AMD EPYC).", "r²SCAN+rVV10 single point, 2 runs (26 atoms, 32 k-points, spin-polarised): 9 to 10 s each on 16 vCPUs (AMD EPYC).", "r²SCAN+rVV10 relaxation, 4 runs (26 atoms): from 12 s (18 k-points, 8 steps) to 21 s (32 k-points, 10 steps) on 16 vCPUs (AMD EPYC), summing to 58 s.", "r²SCAN+rVV10 single point with band energies, 3 runs (26 atoms, 32 k-points): from 7 s (bands at 31 k-points) to 11 s (bands at 131 k-points) on 16 vCPUs (AMD EPYC), summing to 25 s.", "Together these used 28 vCPU-minutes."]}}